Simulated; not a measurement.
{"material": "amorphous Ti₆₀Ca₄₀", "nominal_atomic_percent": {"Ca": 40.0, "Ti": 60.0}, "how_its_cells_were_made": "The learned potential PET-MAD-S 1.6 cooled 6 melts of about 100 atoms (starting temperature 1600 to 1800 K) at 17 to 20 K/ps, with its pressure corrected to DFT's, to 45% of their starting temperature, and then to 300 K in a few ps. VASP, in r²SCAN at one k-point, without spin, then relaxed each glass's atoms and volume at 0 K. So fast a quench leaves more disorder than a real glass has, and the composition may really crystallise or unmix.", "caution": "Some of these results are doubtful; see the notes after them.", "cell": "Number 2 of 6. One cell's values scatter about the glass's.", "atoms_in_the_cell": {"Ca": 40, "Ti": 60}, "structure": {"method": "A learned potential's quench, relaxed in r²SCAN by VASP.", "cubic_cell_side_angstrom": 13.998, "positions_angstrom": {"Ca": [[8.19, 12.08, 12.32], [9.47, 13.32, 2.22], [8.86, 9.3, 0.62], [3.21, 5.37, 4.5], [0.13, 4.24, 0.61], [10.71, 3.35, 2.29], [6.17, 0.61, 0.99], [6.54, 6.85, 2.69], [12.2, 10.44, 2.3], [12.57, 13.05, 4.67], [3.73, 1.56, 4.2], [4.44, 8.95, 4.84], [9.45, 0.75, 9.4], [6.16, 1.93, 10.86], [13.15, 0.43, 1.17], [10.4, 1.71, 5.27], [10.5, 1.76, 12.74], [5.26, 12.48, 5.63], [2.6, 8.17, 1.6], [6.93, 3.35, 3.7], [6.33, 12.49, 9.1], [11.64, 12.08, 12.94], [7.12, 1.61, 6.8], [13.79, 6.6, 3.77], [0.16, 2.6, 4.24], [11.19, 9.04, 5.62], [1.63, 13.32, 6.4], [10.48, 5.88, 13.29], [10.08, 6.71, 3.28], [0.77, 9.98, 5.21], [5.38, 10.63, 1.38], [13.1, 7.99, 13.92], [1.19, 11.05, 13.64], [8.03, 10.18, 4.18], [2.49, 1.02, 0.11], [4.14, 4.01, 1.18], [4.5, 12.5, 12.29], [7.58, 4.17, 13.9], [2.25, 12.34, 2.81], [9.35, 12.25, 6.7]], "Ti": [[12.31, 0.29, 7.66], [5.33, 7.14, 13.54], [3.48, 5.63, 7.74], [2.24, 3.82, 12.1], [0.56, 8.71, 11.13], [12.31, 7.02, 10.86], [2.66, 8.42, 9.37], [5.49, 7.29, 10.79], [10.24, 11.11, 9.66], [2.97, 12.96, 9.39], [12.25, 2.23, 9.73], [7.24, 7.11, 8.54], [5.97, 9.43, 12.37], [2.97, 5.99, 10.53], [4.02, 1.09, 8.24], [11.64, 4.94, 5.82], [7.81, 9.42, 10.29], [12.14, 5.08, 8.82], [9.53, 6.99, 10.14], [4.74, 8.0, 7.76], [0.84, 13.21, 11.3], [2.79, 1.27, 10.88], [9.97, 4.18, 10.3], [0.54, 6.58, 9.09], [12.36, 11.28, 7.85], [4.9, 4.7, 11.95], [1.89, 7.46, 6.79], [4.47, 3.38, 6.85], [7.44, 5.08, 10.73], [7.87, 4.42, 8.07], [2.48, 10.7, 10.68], [12.43, 13.24, 9.92], [7.84, 7.44, 12.26], [0.14, 1.88, 11.76], [13.12, 2.99, 7.26], [13.1, 6.96, 6.95], [0.98, 4.85, 6.93], [8.87, 4.68, 5.68], [0.7, 0.83, 9.17], [9.17, 8.92, 7.96], [5.97, 5.66, 6.37], [0.57, 3.74, 9.77], [3.18, 3.47, 9.37], [3.27, 10.53, 7.84], [0.3, 9.18, 8.28], [10.34, 3.5, 7.67], [6.78, 9.73, 7.48], [0.73, 11.76, 8.97], [2.9, 6.02, 13.28], [10.41, 9.13, 11.53], [0.6, 6.03, 11.84], [4.96, 9.83, 9.87], [7.88, 7.49, 5.93], [1.87, 2.4, 7.25], [3.29, 8.53, 12.17], [12.76, 10.67, 10.48], [12.47, 4.17, 11.53], [11.66, 8.69, 8.94], [9.98, 6.37, 7.5], [5.52, 4.7, 9.12]]}}, "density": {"method": "The volume that VASP's r²SCAN gave after the learned potential's quench.", "known_error": "Against 31 measured amorphous metals it was 3% high on average, and its root-mean-square error in a change was 9%.", "g_per_cm3": 2.71}, "resistivity": {"method": "Calculated by the Kubo–Greenwood formula, in r²SCAN without spin, by our plane-wave PAW DFT code, at 500 eV on a shifted 3×3×3 mesh. The formula's delta function is broadened to a half-width of 0.1 eV at 1/e of its height. The conductivity is averaged over the axes. The structure is VASP's relaxed one, with no thermal motion, so the temperature enters only by the Fermi function. Spin–orbit coupling, localisation beyond the cell, and a real sample's impurities, voids and surfaces are left out.", "known_error": "It narrowly missed our bar on 93 measured amorphous metals with under 40% of Mn, Fe and Co. It was about 10% low on average, and the root-mean-square error of the logarithm was 26% (32% among films), against 53% for one constant. By a split made afterwards, the 71 that are based on transition metals give 21% against 28%, with 83% of clearly different pairs in the right order, where our bar is 85%. All ten that measure over 300 µΩ cm came out at 0.4 to 0.7 of that. Only one of the 93 held nitrogen, and none was a boride or phosphide of an early transition metal.", "at_300_k_microohm_cm": 200.0, "at_other_broadenings_microohm_cm": {"0.05 eV": 197.0, "0.2 eV": 200.0, "0.4 eV": 202.0}, "notes_on_the_results": {"cautions": ["The ten checked alloys that were calculated at over 200 µΩ cm came out at 0.5 to 1.4 of their measured values, and mostly too low."]}}, "density_of_states": {"method": "Our sums over the same levels, in r²SCAN without spin, by our plane-wave PAW DFT code, each broadened by exp(−x²/s²) with s = 0.15 eV, and counting both spins.", "known_error": "It wasn't checked against measurements. A measured Sommerfeld coefficient is larger than the bare one, by the electrons' coupling to vibrations and spins.", "at_the_fermi_level_per_ev_and_atom": 1.2}, "notes_on_the_results": {"caution": ["Some or all of this alloy's cells have partly unmixed, into domains about as wide as a cell. So the values can depend on the cell's size, and needn't be a uniform glass's."]}, "run_times": ["r²SCAN ground state and Kubo–Greenwood sums in our DFT code (100 atoms): 554 s on 16 vCPUs (AMD EPYC)."]}